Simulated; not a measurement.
{"formula": "K2Ag2Br5", "space_group": "P4/mmm", "property": "relaxed structure and formation energy", "method": {"name": "r²SCAN+rVV10", "program": "dft"}, "notes": ["A learned potential took the relaxation's first steps, and DFT finished it. No distortion of lower symmetry was looked for, except any that an order of spins or orbitals brings, so the crystal may be unstable against one.", "The hull is built from a list of measured and predicted phases of these elements, in the same method. Most of those were relaxed by a learned potential and then loosely by DFT, which in a few left the potential's cell as it was.", "In our tests the cohesive energies of 22 transition metals missed by 0.4 eV per atom on average, and a compound carries its elements' errors in proportion.", "The states at the Fermi level are averaged over about 0.1 eV.", "A label such as K1 counts that element's sites, in the structure's order.", "The formation energy is relative to bcc K, fcc Ag and solid Br₂.", "Our list of phases has no other structure of this formula, so none was compared."], "caution": "Some of these results are doubtful; see the notes after them.", "structure": {"cell": {"a": 5.26, "c": 10.059}, "sites": [["K", "1a", 0, 0, 0], ["K", "1b", 0, 0, 0.5], ["Ag", "2h", 0.5, 0.5, 0.2766], ["Br", "1c", 0.5, 0.5, 0], ["Br", "4i", 0, 0.5, 0.2981]], "relaxed_in": "r²SCAN+rVV10", "before_relaxation": {"source": "a calculated one from the Alexandria database", "space_group": "P4/mmm", "cell": {"a": 5.304, "c": 10.765}, "sites": [["K", "1a", 0, 0, 0], ["K", "1b", 0, 0, 0.5], ["Ag", "2h", 0.5, 0.5, 0.2625], ["Br", "1c", 0.5, 0.5, 0], ["Br", "4i", 0, 0.5, 0.2989]]}}, "values": {"formation_energy_eV_per_atom": -1.063, "energy_above_hull_meV_per_atom": 37, "cohesive_energy_eV_per_atom": 2.8, "band_gap_eV": 0.0, "states_at_fermi_level_per_eV_per_atom": 0.21, "unenhanced_sommerfeld_coefficient_mJ_per_K2_per_mol_of_atoms": 0.5, "density_g_per_cm3": 4.14, "volume_Å3_per_atom": 30.92, "magnetic_order": "none", "dimensions_of_bonding": 3, "is_polar": false, "nearest_neighbours_Å": {"Ag–Br": 2.64, "K–Br": 3.32}, "neighbours": {"K1": "12 Br (4 at 3.72 and 8 at 3.99 Å) [KBr₁₂ cuboctahedron]", "K2": "8 Br at 3.32 Å [KBr₈ cube]", "Ag": "5 Br (4 at 2.64 and 1 at 2.78 Å) [AgBr₅ square pyramid]", "Br1": "2 Ag at 2.78 Å (180° apart) and 4 K at 3.72 Å", "Br2": "2 Ag at 2.64 Å (171° apart) and 4 K (2 at 3.32 and 2 at 3.99 Å)"}, "lowest_mixture_of_other_formulas": [{"formula": "KAgBr3", "space_group": "Pnma", "share_of_atoms": 0.417, "formation_energy_eV_per_atom": -1.013, "structure_is_from": "Alexandria"}, {"formula": "KAg5Br7", "space_group": "Cmcm", "share_of_atoms": 0.361, "formation_energy_eV_per_atom": -0.658, "structure_is_from": "Alexandria"}, {"formula": "KBr", "space_group": "Fm-3m", "share_of_atoms": 0.222, "formation_energy_eV_per_atom": -1.979, "structure_is_from": "the Materials Project"}], "energy_above_that_mixture_meV_per_atom": 37}, "notes_on_the_results": {"notes": ["Through its 5 Br, Ag shares corners with 5 Ag (Ag–Br–Ag 171 to 180°). That count leaves out K.", "The relaxed crystal is itself among the listed phases, one from Alexandria.", "No lower state came from starting with parallel or opposed spins.", "By the formula's charges, there are holes on its Ag or its anions, which r²SCAN+rVV10 may spread too far. So the real crystal may have moments or a gap, as most other salts with such holes do in our calculations."], "on_the_method": {"known_error": "On compounds with a large volume per atom in our tests, it missed measured formation enthalpies by 0.06 eV per atom and volumes by 1.7% on average. Its competing phases and elements may have used any of our builds. Put on one zero, their energies agreed within 0.13 meV per atom in nine of ten, but about one magnetic run in fifty ended in another state."}}, "run_times": {"relaxation_and_ground_state": ["The learned potential PET-MAD, first guess at the structure, which DFT may not use (9 atoms): 8 s on 4 vCPUs (Intel Xeon).", "r²SCAN+rVV10 single point, 9 runs: from 8 s (9 atoms, 64 k-points, light settings) to 25 s (18 atoms, 32 k-points, spin-polarised, light settings) on 4 vCPUs (Intel Xeon), summing to 2.4 min.", "r²SCAN+rVV10 relaxation, 2 runs (9 atoms): 12 s (128 k-points, 8 steps) and 13 s (384 k-points, 5 steps) on 16 vCPUs (Intel Xeon).", "r²SCAN+rVV10 single point with band energies (9 atoms, 192 k-points, bands at 108 k-points): 8 s on 16 vCPUs (Intel Xeon).", "Together these used 19 vCPU-minutes."]}}